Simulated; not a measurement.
{"formula": "Pd2Cm2O7", "space_group": "Fd-3m", "property": "band gap", "method": {"name": "HSE06, without phonons or spin–orbit coupling", "program": "dft", "known_error": "We have no test on such magnets, and in our tests on four magnetic dioxides of actinides HSE06 missed the measured gap by 0.3 eV on average."}, "notes": ["HSE06 with spin–orbit coupling isn't set up here for magnets.", "The remaining notes are on the crystal's structure and ground state.", "Nearly all the compounds of Cm from which the hull is built are copies of like elements' compounds, so a missing competing phase is likelier than usual.", "The ground state's two gaps alone don't show whether spin–orbit coupling has inverted the bands.", "r²SCAN can choose the wrong magnetic order, or give one to a crystal that really has none."], "values": {"band_gap_eV": 1.52, "gap_type": "indirect", "valence_top_at": "X", "conduction_bottom_at": "Γ", "least_direct_gap_eV": 1.57, "least_direct_gap_at": "Γ", "band_gap_with_spin_orbit_eV": null}, "structure": {"origin_choice": 2, "cell": {"a": 10.34}, "sites": [["Pd", "16c", 0, 0, 0], ["Cm", "16d", 0.5, 0.5, 0.5], ["O", "8b", 0.375, 0.375, 0.375], ["O", "48f", 0.3348, 0.125, 0.125]], "relaxed_in": "r²SCAN", "starting_structure": "a guess, made by putting other elements into another crystal's structure, with its cell estimated from like compounds, by learned potentials and a fit to DFT's volumes"}, "ground_state": {"method": "r²SCAN", "program": "dft", "energy_above_hull_meV_per_atom": 0, "band_gap_eV": 0.41, "band_gap_with_spin_orbit_eV": 0.09, "magnetic_order": "antiferromagnetic"}, "run_times": {"this_property": ["HSE06 single point with band energies (22 atoms, 3×3×3 k-mesh, bands at 4 k-points, spin-polarised): 3.8 min on 16 vCPUs (Intel Xeon)."]}}